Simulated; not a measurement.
{"formula": "CoAsS", "space_group": "Pca2_1", "property": "Seebeck coefficient against doping and temperature", "of": {"carriers": "electrons"}, "method": {"name": "Boltzmann equation at a constant relaxation time, on r²SCAN's bands with spin–orbit coupling", "program": "The DFT code and BoltzTraP2 26.3.1", "known_error": "In our only tests with gaps over 1 eV in r²SCAN, on three oxides and TiCoSb, whose gaps reach 2.2 eV, it fell short of all 14 measured coefficients, typically by a third."}, "notes": ["BoltzTraP2 interpolated the bands from 553 k-points that symmetry leaves distinct, and misses further points near the edges by about 1 meV.", "Each mass is that of one parabolic band with as many electrons and the same conductivity or Seebeck coefficient. Those are of the electrons alone, and count the undoped crystal's own among them.", "The values without an axis are for grains of all orientations side by side.", "While one sign of carrier conducts, the coefficient depends on how the relaxation time changes with energy, and not on its length. The second set of values has scattering in proportion to the density of states, which in doped crystals missed measurements by more, nearly always falling short, and sometimes had the wrong sign.", "Doping only moves the Fermi level in the static crystal's bands, which is crude at 10²¹ per cm³. Phonon drag and polarons are left out, and whether the crystal can be so doped or so heated isn't calculated.", "The remaining notes are on the crystal's structure and ground state.", "A real form can lie above another if it is made at high pressure or temperature. DFT can also misrank two forms, as r²SCAN puts rutile above anatase, and hcp Co above bcc.", "The gap in r²SCAN is typically 20 to 30% too narrow, by our tests."], "caution": "Some of these results are doubtful; see the notes after them.", "values": {"net_doping_per_cm3": [1e+18, 1e+19, 1e+20, 1e+21], "seebeck_coefficient_microvolt_per_K": {"300 K": [-703, -505, -310, -136], "600 K": [-796, -598, -401, -209], "900 K": [-244, -623, -445, -249]}, "seebeck_coefficient_with_scattering_by_density_of_states_microvolt_per_K": {"300 K": [-647, -449, -258, -103], "600 K": [-743, -546, -349, -164], "900 K": [-84, -567, -397, -206]}, "seebeck_coefficient_by_axis_microvolt_per_K": {"a": {"300 K": [-696, -498, -304, -134], "600 K": [-794, -596, -399, -208], "900 K": [-201, -620, -444, -249]}, "b": {"300 K": [-700, -502, -308, -133], "600 K": [-791, -594, -396, -204], "900 K": [-256, -618, -439, -244]}, "c": {"300 K": [-715, -517, -321, -141], "600 K": [-804, -606, -408, -214], "900 K": [-273, -631, -452, -255]}}, "conductivity_over_relaxation_time_1e18_per_ohm_m_s": {"300 K": [0.011, 0.11, 1.2, 13], "600 K": [0.013, 0.14, 1.4, 15], "900 K": [0.034, 0.15, 1.4, 15]}, "conductivity_over_relaxation_time_by_axis_1e18_per_ohm_m_s": {"a": {"300 K": [0.011, 0.11, 1.1, 13], "600 K": [0.013, 0.13, 1.3, 14], "900 K": [0.033, 0.14, 1.4, 14]}, "b": {"300 K": [0.013, 0.13, 1.3, 15], "600 K": [0.015, 0.15, 1.5, 15], "900 K": [0.035, 0.15, 1.5, 15]}, "c": {"300 K": [0.01, 0.1, 1.0, 13], "600 K": [0.013, 0.13, 1.3, 14], "900 K": [0.033, 0.15, 1.5, 15]}}, "undoped_seebeck_coefficient_microvolt_per_K": {"600 K": 420, "900 K": 131}, "undoped_seebeck_coefficient_with_scattering_by_density_of_states_microvolt_per_K": {"600 K": 595, "900 K": 253}, "undoped_seebeck_coefficient_by_axis_microvolt_per_K": {"a": {"600 K": 468, "900 K": 175}, "b": {"600 K": 394, "900 K": 116}, "c": {"600 K": 395, "900 K": 102}}, "undoped_conductivity_over_relaxation_time_1e18_per_ohm_m_s": {"600 K": 0.00053, "900 K": 0.033}, "undoped_conductivity_over_relaxation_time_by_axis_1e18_per_ohm_m_s": {"a": {"600 K": 0.00055, "900 K": 0.033}, "b": {"600 K": 0.00056, "900 K": 0.033}, "c": {"600 K": 0.0005, "900 K": 0.031}}, "undoped_carriers_of_each_sign_per_cm3": {"600 K": 1.2e+16, "900 K": 9.1e+17}, "fermi_level_above_the_conduction_band_bottom_eV": {"300 K": [-0.14, -0.08, -0.02, 0.08], "600 K": [-0.33, -0.21, -0.09, 0.05], "900 K": [-0.52, -0.37, -0.19, 0.01]}, "conductivity_mass_in_electron_masses": {"300 K": [2.5, 2.5, 2.4, 2.1], "600 K": [2.1, 2.1, 2.1, 1.9], "900 K": [2.0, 2.0, 1.9, 1.9]}, "seebeck_mass_in_electron_masses": {"300 K": [5.1, 5.1, 5.1, 5.3], "600 K": [5.2, 5.2, 5.2, 5.2], "900 K": [4.9, 4.9, 4.9, 4.8]}, "highest_power_factor_over_relaxation_time_1e10_W_per_m_K2_s": {"300 K": 25, "600 K": 63, "900 K": 92}, "doping_at_that_power_factor_per_cm3": {"300 K": 1e+21, "600 K": 1e+21, "900 K": 1e+21}, "seebeck_coefficient_at_that_power_factor_microvolt_per_K": {"300 K": -136, "600 K": -209, "900 K": -249}, "gap_of_these_bands_eV": 1.1}, "structure": {"cell": {"a": 5.561, "b": 5.567, "c": 5.556}, "sites": [["Co", "4a", 0.0051, 0.2408, 0], ["As", "4a", 0.1198, 0.6305, 0.1178], ["S", "4a", 0.1175, 0.1307, 0.3808]], "relaxed_in": "r²SCAN", "starting_structure": "a measured one from the Crystallography Open Database"}, "ground_state": {"method": "r²SCAN", "program": "dft", "energy_above_hull_meV_per_atom": 6, "magnetic_order": "none"}, "notes_on_the_results": {"notes": ["The undoped crystal's own electrons and holes change the coefficient by 10 μV/K or more up to 10¹⁹ per cm³ at 900 K, and the second set's often at heavier doping and lower temperature too. Those values hang on the gap, and on giving electrons and holes the same relaxation time. r²SCAN usually makes a gap too narrow. HSE06 gives these bands a gap of 1.73 eV.", "The bands have a gap of 1.10 eV, against a gap of 1.11 eV without spin–orbit coupling.", "Within 0.3 eV of their bottom, the conduction bands have minima at Γ (one valley), at Γ (one valley, 0.03 eV higher), at Γ (one valley, 0.05 eV higher), at a point near k = (0.44, 0.5, 0.43) (4 valleys, in one spin–orbit branch, 0.10 eV higher) and further off at other points. Here k is in the reciprocal axes of the conventional cell. Valleys with a barrier of under 15 meV between them count as one. Where the coupling parts the spins, a valley that is named for a point may lie beside it.", "The undoped values hang on the gap, and the coefficient above all on the assumption that electrons and holes have the same relaxation time. At 600 K they hold only for a perfect crystal, since a real one's defects can outnumber so few carriers. At 600 K the coefficient can be tens of μV/K off, since the sums count no state over 18 kT from the Fermi level. At 300 K the gap is too wide for the sums to give them.", "The highest power factor is sought among the dopings of 10¹⁷ to 10²¹ per cm³ that give the coefficient the carriers' own sign, and leave the Fermi level within 0.5 eV of the gap. At 300, 600 and 900 K it is still rising at one of those limits.", "The remaining notes are on the crystal's structure and ground state.", "The crystal lies 6 meV per atom above another structure of this formula, one from the Materials Project in space group Pmn2_1."]}, "run_times": {"this_property": ["r²SCAN+SOC single point with band energies, 5 runs (12 atoms, 54 k-points): from 27 s (bands at 54 k-points) to 64 s (bands at 146 k-points) on 16 vCPUs (AMD EPYC), summing to 3.8 min.", "BoltzTraP2, band interpolation and Boltzmann transport (12 atoms, 34 bands, 553 irreducible k-points): 15 s on 4 vCPUs (AMD EPYC).", "BoltzTraP2, band interpolation and search for valleys (12 atoms, 34 bands, 553 irreducible k-points): 5 s on 4 vCPUs (AMD EPYC).", "Together these used 62 vCPU-minutes."]}}